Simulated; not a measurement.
{"formula": "Cu2CdGeTe2Se2", "space_group": "Fmm2", "property": "point defect", "of": {"defect": "N on Te's site"}, "method": {"name": "HSE06 supercell at one k-point, with the atoms held where r²SCAN+rVV10 left them after a search in PBEsol, and corrected for its size", "program": "VASP 6.6.1, with our DFT code for the band gap and the permittivities, and pydefect 0.10.1 for the correction", "known_error": "Only two deep acceptors' levels were checked, which were 0.06 and 0.13 eV deeper than measured; those tests had no host whose gap r²SCAN closes."}, "notes": ["Charges from +1 to −1 were calculated, in a supercell of 48 atoms whose images lie 11.0 Å apart. There, at one mean-value k-point, away from Γ, VASP relaxed eight defect structures with PBEsol, and then, with r²SCAN+rVV10, the best at each charge that the defect held. A relaxation stops, often at its first step in the second functional, once it is predicted to gain under 4 meV more in the first or 8 meV in the second, and that gain is counted. One that runs out of steps may have up to 50 meV left. The size correction (after Kumagai and Oba) uses a static permittivity of 12.8 to 13.6 by axis, from our DFT code's perturbation theory with r²SCAN. That functional gives this crystal a direct gap of only 0.06 eV, so the permittivity is a rough one, from a coarse k-mesh that avoids the points of high symmetry.", "A shallow level's depth isn't the hybrid's own, since the model takes its mass and permittivity from the study in r²SCAN.", "The remaining notes are on the crystal's structure and ground state.", "r²SCAN+rVV10 puts Cu's and Ag's filled d levels too high, so such a compound's gap is typically 0.6 to 1.1 eV too narrow, and can close."], "caution": "Some of these results are doubtful; see the notes after them.", "structure": {"cell": {"a": 8.407, "b": 8.452, "c": 11.439}, "sites": [["Cu", "8b", 0.25, 0.25, 0], ["Cd", "4a", 0, 0, 0.2255], ["Ge", "4a", 0, 0, 0.732], ["Te", "8c", 0, 0.2381, 0.8752], ["Se", "8d", 0.2285, 0, 0.6016]], "relaxed_in": "r²SCAN+rVV10", "starting_structure": "a calculated one from the Open Quantum Materials Database"}, "values": {"host_band_gap_eV": 0.61, "stable_charges": [0, -1], "transition_levels": [{"charges": "0/-1", "above_valence_band_eV": 0.03, "below_conduction_band_eV": 0.58, "kind": "shallow acceptor"}]}, "ground_state": {"method": "r²SCAN+rVV10", "program": "our DFT code", "energy_above_hull_meV_per_atom": 30, "magnetic_order": "none"}, "notes_on_the_results": {"notes": ["VASP then ran HSE06 on two of the defect's structures and on the perfect cell, with the atoms held. Those are the states that were stable in r²SCAN or might become so, and the hybrid hasn't tested any other charge. The valence-band top is the perfect cell's highest level, moved by r²SCAN's step from its k-point to the true top, and the gap of 0.6 eV is HSE06's by our DFT code. Spin–orbit coupling is left out, and may narrow that gap by up to a few tenths of an eV.", "As the Fermi level rises through the gap, the defect's charge goes from 0 to −1. (0/−1) is shallow: no deeper state of its hole was found, and a hydrogen-like model with a calculated band mass of 0.39 free-electron masses binds it by roughly 0.03 eV. No positive state was found to be stable in the gap.", "Counting from the valence-band top, the study from r²SCAN+rVV10's energies, in the same gap, has (0/−1) shallow, about 0.03 eV from the valence-band top by a hydrogen-like model.", "At a charge of −1, it has 1 Ge at 1.85 Å, 2 Cu at 1.95 Å and 1 Cd at 2.24 Å, where Te had 2 Cu at 2.54 Å, 1 Ge at 2.59 Å and 1 Cd at 2.80 Å, and lies 0.3 Å off the site, and 2 Cu atoms have moved 0.7 to 0.8 Å towards the defect's site.", "In HSE06 some of the charge is in a band at a charge of 0, so that state is left out.", "At a charge of −1, HSE06 leaves a force of 0.7 eV/Å, net of any in the perfect cell, on an atom, so that state might gain up to some tenths of an eV by relaxing.", "These further numbers aren't settled. A state at a charge of 0 isn't counted, since some of the charge is in a band. If it is counted, then by HSE06's own states, at 0 and −1, (0/−1) lies 0.03 eV inside the valence band. The energy of so spread a hole depends on the cell. At its one k-point, the perfect crystal's highest filled level lies 0.23 eV below the valence-band top, and the hole gains up to 0.11 eV by exchange with itself.", "With so narrow a gap in r²SCAN the bands are far from parabolic, so the band mass is rough, and so is a shallow level's depth. Only the nearest neighbours are listed, so longer bonds may be left out.", "In r²SCAN+rVV10 the crystal's bands meet or nearly do, so its step to the valence-band top is rough."]}, "run_times": {"this_property": ["Our DFT code, r²SCAN single point, 2 runs (8 atoms): 12 s (4×4×4 k-mesh) and 37 s (432 k-points) on 4 vCPUs (AMD EPYC).", "Our DFT code, r²SCAN single point with band energies (8 atoms, 245 k-points, bands at 183 k-points): 16 s on 16 vCPUs (AMD EPYC).", "Our DFT code, r²SCAN single point with band energies, 3 runs (8 atoms): from 17 s (5×5×5 k-mesh, bands at 4 k-points) to 25 s (245 k-points, bands at 4 k-points) on 4 vCPUs (AMD EPYC), summing to 64 s.", "Our DFT code, HSE06 single point with band energies, 2 runs (8 atoms, 75 k-points): 90 s (bands at 4 k-points) and 1.7 min (bands at 3 k-points) on 16 vCPUs (AMD EPYC).", "Our DFT code, HSE06 single point (8 atoms, 75 k-points): 66 s on 16 vCPUs (AMD EPYC).", "Our DFT code, r²SCAN DFPT permittivity and Born charges with their ground state (8 atoms, 45 k-points): 14 min on 4 vCPUs (AMD EPYC).", "Our DFT code, r²SCAN DFPT Γ-point phonons with their ground state (8 atoms, 45 k-points): 14 min on 16 vCPUs (AMD EPYC).", "pydefect, finite-size charge corrections, 8 runs: 2 to 3 s each on 4 vCPUs (AMD EPYC), summing to 19 s.", "Its runs, timed or not, include those on the perfect crystal, and the semilocal search for the defect's structures."]}}